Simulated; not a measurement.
{"formula": "SrAgBiS3", "space_group": "P2_1/m", "property": "electronic permittivity and Born charges", "method": {"name": "HSE06 perturbation theory, with the ions held, on the structure from r²SCAN+rVV10", "program": "dft", "known_error": "In our tests of HSE06 on 19 crystals without moments, the electronic permittivity was typically 2% from the measured one, and at worst 35% too low."}, "notes": ["The indices and the reflectance, at normal incidence, hold well below the gap and above the vibrations, and the polarisability is by Clausius and Mossotti's relation. A single permittivity is a mean over directions, and the single index and the reflectance follow from the mean electronic permittivity. The principal indices are listed lowest first, and the birefringence is their spread.", "Tensors have x along a and y in the plane of a and b, and a Born tensor is that of the atom at its site's listed position, with a row for each direction of the field. An element's sites are numbered in the structure's order.", "The structure's stability wasn't tested in HSE06.", "The values leave out spin–orbit coupling.", "The remaining notes are on the crystal's structure and ground state.", "r²SCAN+rVV10 puts Cu's and Ag's filled d levels too high, so such a compound's gap is typically 0.6 to 1.1 eV too narrow, and can close.", "With spin–orbit coupling a gap in r²SCAN+rVV10 is usually too narrow, so it needn't be nearer the real one than the gap without."], "caution": "Some of these results are doubtful; see the notes after them.", "values": {"electronic_permittivity": 7.22, "refractive_index": 2.69, "principal_refractive_indices": [2.473, 2.742, 2.835], "birefringence": 0.362, "reflectance_below_the_gap": 0.209, "electronic_polarisability_Å3_per_formula_unit": 23.5, "electronic_permittivity_tensor": [[6.47, 0, 0.61], [0, 8.04, 0], [0.61, 0, 7.16]], "born_charges_e": [{"site": "Ag", "mean": 0.75, "tensor": [[0.76, 0, 0.09], [0, 0.93, 0], [0.29, 0, 0.56]]}, {"site": "Sr", "mean": 3.0, "tensor": [[3.13, 0, -0.6], [0, 2.71, 0], [-0.58, 0, 3.15]]}, {"site": "Bi", "mean": 4.86, "tensor": [[3.49, 0, 1.6], [0, 6.27, 0], [1.18, 0, 4.82]]}, {"site": "S1", "mean": -2.96, "tensor": [[-2.9, 0, -0.21], [0, -3.86, 0], [-0.32, 0, -2.12]]}, {"site": "S2", "mean": -3.08, "tensor": [[-2.85, 0, -0.5], [0, -3.77, 0], [-0.2, 0, -2.63]]}, {"site": "S3", "mean": -2.56, "tensor": [[-1.62, 0, -0.37], [0, -2.28, 0], [-0.38, 0, -3.78]]}]}, "structure": {"cell": {"a": 8.283, "b": 4.062, "c": 8.935, "beta": 103.72}, "sites": [["Ag", "2e", 0.0939, 0.25, 0.0869], ["Sr", "2e", 0.193, 0.25, 0.7397], ["Bi", "2e", 0.6734, 0.25, 0.6624], ["S", "2e", 0.0985, 0.25, 0.3774], ["S", "2e", 0.5682, 0.25, 0.3445], ["S", "2e", 0.7528, 0.25, 0.9973]], "relaxed_in": "r²SCAN+rVV10", "starting_structure": "a calculated one from the Alexandria database"}, "ground_state": {"method": "r²SCAN+rVV10", "program": "dft", "energy_above_hull_meV_per_atom": 41, "magnetic_order": "none"}, "notes_on_the_results": {"notes": ["Where the gap without exact exchange is narrow or closed, as it is here, HSE06's electronic permittivity can be far off. In our test on PbS, as HSE06 relaxed it, it was 24% too low."]}, "run_times": {"this_property": ["HSE06 single point (12 atoms, 18 k-points): 7 s on 16 vCPUs (AMD EPYC).", "HSE06 DFPT permittivity and Born charges with their ground state (12 atoms, 18 k-points, further k-points of its own for the field's response): 2.4 min on 16 vCPUs (AMD EPYC).", "Together these used 41 vCPU-minutes."]}}